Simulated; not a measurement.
{"film": "amorphous In–Ga–Zn oxide (In:Ga:Zn = 2:2:1)", "defect": "one added F", "series": "Added F atoms in amorphous In–Ga–Zn oxide (In:Ga:Zn = 2:2:1), from site to site", "method": "Plane-wave PAW DFT in our DFT code, at the one k-point (¼, ¼, ¼) and at the film's own fixed lattice. r²SCAN found the structures, with the middle of a smooth cutoff at 330 eV in the searches and then at 540 eV. HSE06, DD-PBE0 and HISS are single points at those structures, at 510 eV. DD-PBE0 has 1/ε∞ = 0.278 of exact exchange, by the film's calculated ε∞, and HISS is a double range-separated hybrid. An even number of electrons was relaxed without spin, and then tested for a lower magnetic state in r²SCAN, but not in the hybrids. \"HSE06, relaxed\" is no single point, but has each structure converged again in HSE06. At each charge DFT relaxed starting structures about the site. Where a first round of those gave a form of the wanted sort, with an even number of electrons, a learned potential proposed more. The lowest form of that sort was taken, which needn't be the lowest in the cell. Where hops were searched, it then settled, step by step, into any lower minimum that it reaches with its charge kept, either over less than 0.2 eV or, if that minimum is no hop away, by a way no higher than its lowest hop. The film wasn't annealed about it. Only the ion F⁻ was searched, between the film's atoms or in the place of an O that it pushes out. The first starts lay within about 3.5 Å of the chosen O, and were followed wherever they relaxed to. A formation energy has the Fermi level at the same method's conduction edge, counts F from ½F₂ at rest, and has Kumagai and Oba's correction for a charge's images. The edges are from a 2×2×2 mesh through Γ. Electrons that spread over more than a quarter of the atoms are the band's, and give no value. Atoms' charges and spins, lengths and harmonic wavenumbers are r²SCAN's, the last with all but the defect's own atoms held. A free energy adds the ideal gases, those atoms' modes and an O₂'s spin states, less the chosen O's three modes for each O of the film that those atoms include or replace, and no other change in the film's vibrations or edges. To see whether the glass itself had relaxed, each of r²SCAN's forms was undone and relaxed, which can miss a gain. A form one hop away wasn't, and may include one. It's the end of a hop that was recorded, and others may end lower. In, Ga and Zn count as bonded to O, F or N within 2.65, 2.35 and 2.5 Å, and to Cl within 0.35 more. Two anions are bonded within 2.1 Å, or 2.3 with Cl. A metal's count of O leaves out an added O₂. Its bond to O is broken or made if it passes that length by 0.15 Å on both sides. Coordinates are in Å from the middle of the defect's anions, or from the O that has most of a lone hole, as are a form's distances to the chosen site and to other forms. The film's change leaves out any atom that is added or taken out, with its bonds.", "film's_making": "The film is modelled by 8 cubic, periodic and stoichiometric cells of 168 atoms, with no surface and no hydrogen of their own. A learned potential cooled each from a melt, at 10 K/ps from 1,900 to 700 K, at no pressure. r²SCAN relaxed the cells to zero pressure, though a cube keeps a shear stress of about 1 GPa, and aged them: it put a vacancy (neutral, and +2) or a proton at each O, or a hydride beside each metal atom, relaxed, undid that and relaxed again, and kept any form that was over 0.04 eV lower with no O–O or metal–metal bond. A wider search can still find lower ones. A sputtered or ALD film isn't made so, and its structure may differ.", "known_errors": "At 30 sites of ten such defects in three compositions, r²SCAN's search was repeated with up to twice the starts and other random shakes. Of their 55 forms, 51 kept their energy within 0.05 eV. The other four differed by 0.3 to 0.5 eV (20 to 35% of r²SCAN's mean gap), two each way, so a search can miss a lower form. In cells four times as large, relaxed again in r²SCAN at the lower cutoff and with no new search, 55 formation energies moved by 0.13 eV, and 39 levels by 0.12 (root mean squares; both about 9% of that gap). Those of charged added O, of two holes and of two trapped electrons moved by up to 0.5. At the same structures, 16 r²SCAN levels differed in VASP by 0.04 eV, and 47 formation energies by 0.08 (root mean squares; 3 and 6% of that gap).", "lab_check": "No energy or level of this defect in an amorphous film was compared with a measurement, so those and their trends with composition are unchecked. In crystals, the enthalpies of making ZnF₂ and GaF₃ from their metals' oxides and F₂, with O₂ given off, were compared with measured ones, at 298 K and with r²SCAN's harmonic modes. HSE06's were 2.5% off (0.05 eV for each F; a root mean square), within our bar of 0.2 eV, r²SCAN's and DD-PBE0's 3%, and HISS's 6%. HSE06's gap of amorphous InGaZnO₄ is 21% under measured ones, and DD-PBE0's and HISS's are 8 to 9% over.", "cell": {"atoms": "In28 Ga28 Zn14 O98", "side_Å": 12.82, "film's_density_g/cm³": 5.88}, "site": "cell 5, site 70, an O that was chosen at random, apart from its cell's others", "cell's_gap_eV": {"r²SCAN": 1.34, "HSE06": 2.47, "DD-PBE0": 3.44, "HISS": 3.39, "HSE06, relaxed": 2.51}, "calculated_static_permittivity_in_the_correction": 12.5, "charges": [{"charge": "−1", "starting_structures": "54", "it_is": "a fluoride ion", "its_anions": [{"atom": "F", "its_metals_(and_how_many_O_each_has)": "In at 2.16 Å (5 O), In at 2.19 Å (5 O), In at 2.62 Å (5 O)", "Bader_charge_e": -0.8}], "from_the_chosen_site_Å": 5.2, "film's_change": {"furthest_move": "Zn by 0.84 Å", "move_over_0.5_Å": "1 Zn", "bonds_broken": "1 In–O, 1 Ga–O and 1 Zn–O", "bonds_made": "2 In–O and 1 Zn–O"}, "atoms_within_3.5_Å_xyz": "F 0.00 0.00 0.00; In 1.30 0.14 -1.71; In -0.15 -2.16 0.31; O -1.27 -1.11 1.89; O 1.43 1.37 1.64; In -0.43 0.78 2.46; O 1.00 -2.09 -1.51; O -0.65 0.12 -2.78; O 2.88 -0.58 -0.27; O -2.04 -2.02 -0.81; Ga 2.78 0.10 1.39; Ga -2.22 2.21 -0.12; O -1.00 2.66 -1.40; O -3.10 0.61 -0.41; Zn -2.98 -0.94 0.66; O 2.25 2.00 -1.30; O -1.35 2.52 1.61; Ga -2.11 -0.93 -2.38", "its_own_atoms'_wavenumbers_cm⁻¹": [378, 315, 203], "formation_energy_eV": {"r²SCAN": -3.66, "HSE06": -3.59, "DD-PBE0": -4.05, "HISS": -4.29, "HSE06, relaxed": -3.62}, "of_which_the_images'_correction_in_r²SCAN_eV": 0.1, "to_add_for_a_free_energy_eV": {"against": "1 bar of F₂", "100 °C": 0.33, "250 °C": 0.45}}], "note_on_the_runs": "A run of rough relaxations has up to four, with the time of all and the steps of the longest.", "run_times": ["rough r²SCAN relaxations of a search, in our DFT code, 16 runs (168 to 169 atoms): 74 to 1,312 s each on 4 vCPUs (AMD EPYC, Intel Xeon).", "relaxations with a learned potential, and not DFT (169 atoms): 7 s on one shared H100.", "r²SCAN relaxation and single point, in our DFT code, 3 runs (168 to 169 atoms): 196 to 725 s each on 8 vCPUs (AMD EPYC, Intel Xeon).", "single points in HSE06, DD-PBE0, HISS, with the search for lower states, in our DFT code (169 atoms): 45 s on one H100.", "HSE06 relaxation and single point, in our DFT code (169 atoms): 27 s on one H100.", "r²SCAN force constants by finite differences, in our DFT code, 2 runs (168 to 169 atoms): 155 to 196 s each on 8 vCPUs (AMD EPYC).", "the molecule F₂ in each method, with its modes, in our DFT code (2 atoms): 147 s on 8 vCPUs (AMD EPYC).", "rough r²SCAN relaxations of a search, in our DFT code (168 atoms): 48 s on 8 vCPUs (AMD EPYC).", "single points in HSE06, DD-PBE0, HISS, with the search for lower states, in our DFT code (168 atoms): 37 s on one H200.", "HSE06 relaxation and single point, in our DFT code (168 atoms): 19 s on one H200.", "single points in r²SCAN, HSE06, DD-PBE0, HISS, with the search for lower states, in our DFT code (168 atoms): 125 s on one H200.", "single points in HSE06, with the search for lower states, in our DFT code (168 atoms): 35 s on one H200."]}